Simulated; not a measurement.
{"formula": "Gd2Ir2Be", "space_group": "Immm", "property": "Mössbauer parameters", "of": {"nucleus": "193Ir"}, "method": {"name": "r²SCAN", "program": "dft", "known_error": "These runs use the DFT code's usual PAW data, as the ground state did."}, "notes": ["The hyperfine field rests on the calculated magnetic order, leaves out its orbital and dipolar parts, which can be as large, and isn't given as a value. It has hardly been tested at this nucleus, and may be several times off.", "Spin–orbit coupling is left out, which can move the gradients at and beside Gd and Ir. In our tests it moved some heavy elements' by next to nothing, and Bi's in Bi₂Se₃ by over half.", "The gradients are those of the magnetic state, whose order, uneven filling of the orbitals or slight distortion can give a site a gradient or an asymmetry that the structure's symmetry forbids.", "The remaining notes are on the crystal's structure and ground state.", "r²SCAN can choose the wrong magnetic order in a metal."], "values": {"sites": {"Ir": {"isomer_shift_mm_per_s": 1.67, "quadrupole_splitting_mm_per_s": -6.5, "Vzz_1e21_V_per_m2": -40.4, "asymmetry": 0.51, "Vzz_axis": "along b", "contact_hyperfine_field_T": null}}}, "structure": {"cell": {"a": 3.784, "b": 5.803, "c": 8.691}, "sites": [["Gd", "4i", 0, 0, 0.3048], ["Ir", "4g", 0, 0.2436, 0], ["Be", "2b", 0, 0.5, 0.5]], "relaxed_in": "r²SCAN", "starting_structure": "a guess, made by putting other elements into another crystal's structure, and relaxing or resizing it with learned potentials"}, "ground_state": {"method": "r²SCAN", "program": "dft", "energy_above_hull_meV_per_atom": 0, "magnetic_order": "ferromagnetic"}, "notes_on_the_results": {"notes": ["The parameters are for atoms at rest. Velocities are for the γ ray of 73 keV. The splitting has the sign of eQVzz, for the ground level's tabulated quadrupole moment Q of +751 mb (Stone, IAEA, INDC(NDS)-0833, 2021).", "At Ir the calculation gives a contact hyperfine field of −43.0 T, counted as positive along the crystal's net spin moment.", "By Löwdin's projections in the DFT code, Ir's d orbitals hold 8.07 electrons, and dxy + dx²−y² − (dxz + dyz)/2 − dz² is +0.12, with z along the axis of Vzz. These counts move charge from anions to cations, so they compare only between sites with like neighbours, and to about 0.03 electron. A positive imbalance makes Vzz more positive, but uneven p orbitals, which aren't counted, often outweigh it.", "The isomer shift is against Ir metal, from the density at the nucleus by a straight line that is fitted to the measured shifts of 7 sites. So few sites make the known error itself unsure, and five of them are complex ions, which we calculated in salts of our own choice."]}, "run_times": {"this_property": ["r²SCAN single point with electric field gradients (5 atoms, 4,608 k-points, spin-polarised): 73 s on 16 vCPUs (Intel Xeon).", "r²SCAN single point with electric field gradients on a coarser k-mesh as a check (5 atoms, 1,944 k-points, spin-polarised): 75 s on 4 vCPUs (Intel Xeon).", "r²SCAN single point (5 atoms, 1,152 k-points, spin-polarised): 47 s on 4 vCPUs (AMD EPYC).", "Together these used 28 vCPU-minutes."]}}